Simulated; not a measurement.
{"formula": "VSe2", "space_group": "P-3m1", "property": "relaxed structure and ground state", "method": {"name": "AM05", "program": "VASP 6.6.1", "in_general": "The crystal is relaxed with density functional theory in VASP, a plane-wave PAW code, using AM05, a GGA functional, with spin. DFT starts from a learned potential's guess (PET-MAD or PET-OMat) where that lies near the starting structure, and from the starting structure too where the guess goes far. A few collinear magnetic orders are tried wherever a moment survives, and the relaxation keeps the starting symmetry unless such an order lowers it. All this is at 0 K, for perfectly ordered crystals, without zero-point energy, spin–orbit coupling, a Hubbard U or long-range dispersion forces. VASP gives the energies, forces and stresses, and our own optimiser moves the atoms and the cell, with the stress corrected for the finite cutoff.", "caveats": ["The ground state's runs didn't search the filling of the open d or f shell, so a state of lower energy, perhaps with a gap, may have been missed."]}, "caution": "Some of these results are doubtful; see the notes after them.", "structure": {"cell": {"a": 3.263, "c": 7.388}, "sites": [["V", "1a", 0, 0, 0], ["Se", "2d", "1/3", "2/3", 0.2135]], "relaxed_in": "AM05", "starting_structure": "a calculated one from the Materials Project", "before_relaxation": {"space_group": "P-3m1", "cell": {"a": 3.426, "c": 6.35}, "sites": [["V", "1a", 0, 0, 0], ["Se", "2d", "1/3", "2/3", 0.2413]]}}, "values": {"volume_Å3_per_atom": 22.7, "density_g_per_cm3": 5.09, "formation_energy_eV_per_atom": -0.712, "band_gap_eV": 0.0, "magnetic_order": "ferromagnetic", "net_spin_moment_μB_per_formula_unit": 0.38, "largest_atomic_spin_moment_μB": 0.34}, "notes_on_the_results": {"notes": ["Relaxed VSe₂: space group P-3m1, 3 atoms in the primitive cell, 22.70 Å³ per atom, 5.09 g/cm³", "Neighbours: V has 6 Se at 2.46 Å and 6 V at 3.26 Å [VSe₆ octahedron, angles 83 to 97°]. Se has 3 V at 2.46 Å.", "The strongest bonds, judged by their lengths, form layers, and the shortest contact between those is Se–Se at 4.63 Å.", "DFT ends in this structure both from the starting structure and from a learned potential's guess.", "Formation energy: −0.712 eV per atom, from bcc V (space group Im-3m) and trigonal Se (space group P3_121).", "Magnetism: undecided, since the lowest states are too close to rank with confidence. One has opposed spins and no net moment, and the results here are for another, which is ferromagnetic, with a net moment of 0.38 μB per formula unit (μ₀M = 0.064 T). The moments within atomic spheres, whose radii are about 0.4 of each atom's shortest bond and so grow with it, are V 0.34 μB. DFT often gives a metal weak moments that the real one lacks, so these may not be real.", "No state is clearly lower than this one, of those found from 13 collinear starts. On one structure from earlier in the search, far from the final one, rougher runs with fewer k-points give the states these energies in meV per V, by the share of V–V pairs that are opposed: all at 6.83 Å, −0.6; parallel, 0. With each relaxed and with the full k-points, the best other state lies 0.8 meV per V lower. That is within these runs' error, and here parallel spins are shown.", "Band gap (AM05): none, so it is a metal. The density of states at the Fermi level, averaged over about 0.1 eV, is 0.68 per eV per atom. Its spin polarisation is 21%, in favour of the minority spin."]}, "run_times": {"this_calculation": ["VASP, AM05 single point, 22 runs (light settings): from 11 s (3 atoms, 450 k-points) to 87 s (6 atoms, 288 k-points, spin-polarised) on 16 vCPUs, summing to 13 min.", "The learned potential PET-OMat, finite-difference Hessian to precondition DFT's relaxation, 11 runs: from 8 s to 12 s (both of those: 3 atoms) on 4 vCPUs (Intel Xeon), summing to 1.7 min.", "VASP, AM05 relaxation, 11 runs: from 49 s (3 atoms, 405 k-points, 4 steps) to 15 min (3 atoms, 1,944 k-points, spin-polarised, 10 steps) on 16 vCPUs, summing to 61 min.", "VASP, AM05 single point with band energies (3 atoms, 1,944 k-points, bands at 206 k-points, spin-polarised): 73 s on 16 vCPUs (AMD EPYC).", "Together these used 20 vCPU-hours."]}}